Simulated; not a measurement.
{"formula": "Ba12IrAg6", "space_group": "R-3", "property": "relaxed structure and formation energy", "method": {"name": "r²SCAN", "program": "dft", "known_error": "On alloys and other crystals with few anions or none in our tests, it missed measured formation enthalpies by 0.05 eV per atom and volumes by 1.5% on average. Its competing phases and elements may have used any of our builds. Put on one zero, their energies agreed within 0.13 meV per atom in nine of ten, but about one magnetic run in fifty ended in another state."}, "notes": ["A learned potential took the relaxation's first steps, and DFT finished it. No distortion of lower symmetry was looked for, except any that an order of spins or orbitals brings, so the crystal may be unstable against one.", "The values with spin–orbit coupling rest on a further run, with no atom moved. All the others leave it out.", "The hull is built from a list of measured and predicted phases of these elements, in the same method. Most of those were relaxed by a learned potential and then loosely by DFT, which in a few left the potential's cell as it was.", "In our tests the cohesive energies of 22 transition metals missed by 0.4 eV per atom on average, and a compound carries its elements' errors in proportion.", "The states at the Fermi level are averaged over about 0.1 eV.", "A label such as Ba1 counts that element's sites, in the structure's order.", "The formation energy is relative to bcc Ba, fcc Ir and fcc Ag.", "Our list of phases has no other structure of this formula, so none was compared."], "values": {"formation_energy_eV_per_atom": -0.181, "energy_above_hull_meV_per_atom": 54, "cohesive_energy_eV_per_atom": 2.75, "band_gap_eV": 0.0, "states_at_fermi_level_per_eV_per_atom": 0.66, "unenhanced_sommerfeld_coefficient_mJ_per_K2_per_mol_of_atoms": 1.56, "density_g_per_cm3": 4.78, "volume_Å3_per_atom": 45.48, "magnetic_order": "none", "formation_energy_with_spin_orbit_eV_per_atom": -0.173, "band_gap_with_spin_orbit_eV": 0.0, "states_at_fermi_level_with_spin_orbit_per_eV_per_atom": 0.66, "dimensions_of_bonding": 3, "is_polar": false, "nearest_neighbours_Å": {"Ba–Ir": 3.03, "Ba–Ag": 3.27}, "neighbours": {"Ba1": "4 Ag (1 at 3.27, 1 at 3.31 and 2 at 3.55 Å) and 3 Ba (1 at 4.17 and 2 at 4.19 Å)", "Ba2": "1 Ir at 3.03 Å and 3 Ag (1 at 3.46, 1 at 3.51 and 1 at 3.85 Å)", "Ir": "6 Ba at 3.03 Å [octahedron, angles 86 to 94°]", "Ag": "7 Ba at 3.27 to 3.85 Å"}, "lowest_mixture_of_other_formulas": [{"formula": "BaAg", "space_group": "Pnma", "share_of_atoms": 0.632, "formation_energy_eV_per_atom": -0.267, "structure_is_from": "the Materials Project"}, {"formula": "Ba6Ir", "space_group": "Pnma", "share_of_atoms": 0.368, "formation_energy_eV_per_atom": -0.181, "structure_is_from": "Alexandria"}], "energy_above_that_mixture_meV_per_atom": 54}, "structure": {"cell": {"a": 14.639, "c": 13.968}, "sites": [["Ba", "18f", 0.0272, 0.217, 0.3953], ["Ba", "18f", 0.0429, 0.1913, 0.8828], ["Ir", "3a", 0, 0, 0], ["Ag", "18f", 0.047, 0.2688, 0.6447]], "relaxed_in": "r²SCAN", "before_relaxation": {"source": "a calculated one from the Alexandria database", "space_group": "R-3", "cell": {"a": 14.779, "c": 14.053}, "sites": [["Ba", "18f", 0.0282, 0.2153, 0.394], ["Ba", "18f", 0.0429, 0.1916, 0.8817], ["Ir", "3a", 0, 0, 0], ["Ag", "18f", 0.0471, 0.2695, 0.6441]]}}, "notes_on_the_results": {"notes": ["No lower state came from starting with parallel spins."]}, "run_times": {"relaxation_and_ground_state": ["The learned potential PET-MAD, first guess at the structure, which DFT may not use (19 atoms): 9 s on 4 vCPUs (AMD EPYC).", "r²SCAN single point, 4 runs (19 atoms): from 8 s (54 k-points, light settings) to 52 s (54 k-points, spin-polarised, light settings) on 16 vCPUs (Intel Xeon), summing to 2.1 min.", "r²SCAN relaxation, 2 runs (19 atoms): 24 s (54 k-points, 5 steps) and 24 s (5×5×5 k-mesh, 2 steps) on 16 vCPUs (Intel Xeon).", "r²SCAN single point with band energies (19 atoms, 4×4×4 k-mesh, bands at 70 k-points): 50 s on 16 vCPUs (Intel Xeon).", "r²SCAN single point with density of states (19 atoms, 3×3×3 k-mesh, 6×6×6 k-mesh for the density of states): 24 s on 16 vCPUs (Intel Xeon).", "r²SCAN+SOC single point with density of states (19 atoms, 3×3×3 k-mesh, 6×6×6 k-mesh for the density of states): 57 s on 16 vCPUs (Intel Xeon).", "Together these used 82 vCPU-minutes."]}}